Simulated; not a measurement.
{"kind": "a ferroelectric domain wall in a random alloy", "material": "Pb₀.₈₃₃Sr₀.₁₆₇TiO₃", "phase": "the tetragonal perovskite (P4mm), whose non-polar parent is cubic", "condition": "on its own relaxed lattice", "wall": "180° wall on (100)", "method": "Plane-wave PAW DFT at 0 K, with no applied field and no zero-point energy, in the DFT code, whose builds are named with the runs below. The main method is r²SCAN+rVV10, on whose forces the structures were relaxed. The periodic cell has 180 sites and two walls, and is 35 Å long. It holds one random arrangement (number 1), with the guests spread evenly over the planes, and its lattice is the single domain's, relaxed in the host's shape. The wall's energy is the mean of four walls, from two cells in which the domains have changed places, so that the alloy's local preference for either domain cancels. One wall was then put at four places, 3.9 Å apart, which climbing elastic bands join, with the wall held flat, so that all the rows of atoms in one plane reverse together. A wall that moves row by row meets lower barriers. The learned potential PET-MAD proposed starts and steps. It relaxed 6 shaken copies of each single domain, 11 of each place of the wall and several starting paths for each band, and DFT tried the lowest. A copy of a single domain in which a row had reversed wasn't counted, though in a rich alloy one can be lower. The values in r²SCAN, PBEsol, LDA and HSE06 are single points on the main method's structures, which tend to agree better than separate relaxations would. In one test such points' barriers in the LDA and HSE06 changed by 15 mJ/m² with the cell's length, or about a fifth of a typical 180° wall's. The DFT code's energies are on a shifted 3×3×1 k-mesh, where the relaxations and the images of the bands had 2×2×1, at a cutoff of 540 eV (510 in HSE06). Its search for lower electronic states was on for each of those points, which were closed shells, without spin.", "numerical_checks": "One arrangement in a small cell is only a sample. Along one series of AlScN the wall's energy strayed from a smooth trend by up to about 20%. Barriers hold only for the cell that is named, since in AlN eight lone defects' effects on one changed by 100% of their mean size, on average, in a cell of twice the area.", "series": ["The 180° wall on (100), in PbTiO₃ alloyed with Sr, in arrangement 1, changing the share of its Pb that is replaced", "The 180° wall on (100), in PbTiO₃ with about 17% of its Pb replaced, in arrangement 1, changing the guests"], "lab_check": "No measured barrier or binding energy was found, nor any directly measured wall energy, so those are unchecked. The check on walls' widths was missed. In the main method PbTiO₃'s 90° wall has a width 2ξ of 3.5 Å, against 10 to 15 Å imaged at room temperature (65 to 77% less), and its energy of 70 mJ/m² is 40% above an estimate from those images (both as quoted in arXiv:cond-mat/0109257). Its 180° wall on SrTiO₃'s lattice goes from −90% to +90% in 1.4 cells, against 2 to 3 (arXiv:2209.01912). BaTiO₃'s 90° wall couldn't be compared, since its unstrained tetragonal phase is unstable at 0 K. PbTiO₃'s c/a is 1.086 in the main method and 1.167 in plain r²SCAN, against 1.064 at room temperature (2 and 10% more; doi:10.1107/S2052520616005114). Fe paired with an oxygen vacancy pins walls more than Nb does, as the hardening of PZT suggests (PMC5458888).", "wall_energy_mJ_per_m2": {"r²SCAN+rVV10": 133, "r²SCAN": 137, "PBEsol": 126, "LDA": 150, "HSE06": 155}, "mean_barrier_of_the_three_steps_in_both_directions_mJ_per_m2": {"r²SCAN+rVV10": 66, "r²SCAN": 69, "PBEsol": 66, "LDA": 74, "HSE06": 84}, "agreement": "The methods agree on the sign of the wall's energy, and span 19% of the largest value. The methods agree on the sign of the mean barrier to one step of the wall, and span 21% of the largest value.", "frame": "The wall lies in the xy plane, with the domain A above it and B below, and a step moves it upwards, so that B grows. From the non-polar parent, A's cations are shifted against its anions towards +x, and B's towards −x, and at a 90° wall both towards +z as well. A row is a line of atoms along x.", "steps": [{"band": 1, "cations_in_the_rows_that_reverse": {"Pb": 7, "Ti": 4, "Sr": 1}, "barrier_upwards_and_downwards_eV": {"r²SCAN+rVV10": [0.218, 0.32], "r²SCAN": [0.229, 0.331], "PBEsol": [0.227, 0.31], "LDA": [0.257, 0.34], "HSE06": [0.285, 0.393]}}, {"band": 2, "cations_in_the_rows_that_reverse": {"Pb": 5, "Ti": 4, "Sr": 1}, "barrier_upwards_and_downwards_eV": {"r²SCAN+rVV10": [0.255, 0.296], "r²SCAN": [0.266, 0.308], "PBEsol": [0.259, 0.292], "LDA": [0.287, 0.328], "HSE06": [0.325, 0.375]}}, {"band": 3, "cations_in_the_rows_that_reverse": {"Ti": 4}, "barrier_upwards_and_downwards_eV": {"r²SCAN+rVV10": [0.235, 0.252], "r²SCAN": [0.245, 0.263], "PBEsol": [0.237, 0.255], "LDA": [0.26, 0.286], "HSE06": [0.303, 0.325]}}], "in_r²SCAN+rVV10": {"lattice_Å": {"a": 3.889, "c": 4.104}, "shift_between_the_domains_as_a_share_of_the_pure_host's": 0.806, "wall's_area_in_the_cell_Å2": 63.8, "pure_host's_wall_energy_mJ_per_m2": 222, "bonds_and_charges": {"about": "An ion's neighbours are the counter-ions within 1.27 times the mean of its three shortest bonds.", "in_a_single_domain": {"Pb": {"ions_by_number_of_neighbours": {"8": 6, "10": 4, "12": 20}, "shortest_mean_longest_bond_Å": [2.48, 2.793, 3.204], "least_and_most_Bader_charge": [1.42, 1.44]}, "O": {"least_and_most_Bader_charge": [-1.28, -1.21]}, "Sr": {"ions_by_number_of_neighbours": {"12": 6}, "shortest_mean_longest_bond_Å": [2.613, 2.788, 3.035], "least_and_most_Bader_charge": [1.63, 1.64]}, "Ti": {"ions_by_number_of_neighbours": {"6": 36}, "shortest_mean_longest_bond_Å": [1.777, 1.996, 2.328], "least_and_most_Bader_charge": [2.3, 2.31]}}, "within_2.9_Å_of_the_walls": {"Pb": {"ions_by_number_of_neighbours": {"12": 6}, "shortest_mean_longest_bond_Å": [2.614, 2.801, 3.002], "least_and_most_Bader_charge": [1.44, 1.44]}, "O": {"least_and_most_Bader_charge": [-1.29, -1.22]}, "Sr": {"ions_by_number_of_neighbours": {"12": 2}, "shortest_mean_longest_bond_Å": [2.698, 2.776, 2.949], "least_and_most_Bader_charge": [1.64, 1.64]}, "Ti": {"ions_by_number_of_neighbours": {"6": 16}, "shortest_mean_longest_bond_Å": [1.804, 1.99, 2.304], "least_and_most_Bader_charge": [2.31, 2.32]}}}}, "gap_on_the_k-mesh,_which_misses_Γ,_in_a_single_domain_and_with_the_walls_eV": {"r²SCAN+rVV10": [2.39, 2.39], "HSE06": [3.27, 3.26]}, "structure_in_r²SCAN+rVV10": {"about": "The atoms within 2.9 Å of the plane where the domains were joined, in Å.", "cell": [[8.208, 0.0, 0.0], [0.0, 7.779, 0.0], [0.002, 0.0, 34.994]], "atoms": ["Ti 1.866 5.867 -1.914", "O 0.063 5.832 -1.879", "O 2.124 0.015 -1.892", "Ti 1.869 1.967 -1.917", "O 0.064 1.980 -1.874", "O 2.124 3.904 -1.979", "Ti 5.984 5.851 -1.922", "O 4.170 5.845 -1.913", "O 6.244 0.016 -1.949", "Ti 5.981 1.984 -1.926", "O 4.169 1.960 -1.912", "O 6.256 3.905 -1.914", "Pb -0.140 0.042 -0.012", "O 2.022 5.737 0.012", "Sr -0.046 3.917 0.018", "O 2.019 2.056 0.013", "Pb 4.142 0.053 0.044", "O 6.142 5.871 0.002", "Pb 4.021 3.944 -0.009", "O 6.146 1.922 0.001", "Ti 2.155 5.867 1.927", "O -0.119 5.834 1.923", "O 1.941 0.015 1.912", "Ti 2.157 1.970 1.926", "O -0.119 1.978 1.919", "O 1.925 3.904 2.035", "Ti 6.270 5.837 1.968", "O 3.976 5.794 1.945", "O 6.002 0.015 1.941", "Ti 6.267 1.995 1.971", "O 3.979 2.012 1.945", "O 6.059 3.905 1.905"]}, "run_times": ["r²SCAN+rVV10 relaxation of the unit cell, with starts or steps proposed by the learned potential PET-MAD, and its Berry phases (5 atoms): 31 s on 8 vCPUs (AMD EPYC).", "r²SCAN+rVV10 relaxations and elastic bands of a clean wall in the DFT code, with starts or steps proposed by the learned potential PET-MAD (45 atoms): 1,004 s on 8 vCPUs (AMD EPYC).", "r²SCAN+rVV10 single points, with a search for lower electronic states (45 atoms): 272 s on 8 vCPUs (AMD EPYC).", "r²SCAN+rVV10 relaxations of the alloy's two single domains, in the DFT code, with starts or steps proposed by the learned potential PET-MAD (180 atoms): 350 s on 16 vCPUs (AMD EPYC).", "r²SCAN+rVV10 relaxations of the alloy with the wall at one place, in the DFT code, with starts or steps proposed by the learned potential PET-MAD, 5 runs (180 atoms): 238 to 587 s each on 16 vCPUs (AMD EPYC, AMD EPYC 9755, Intel Xeon).", "r²SCAN+rVV10 elastic bands of one step of the wall, in the DFT code, with starts or steps proposed by the learned potential PET-MAD, 3 runs (180 atoms): 1,129 to 2,887 s each on 16 vCPUs (Intel Xeon).", "r²SCAN+rVV10 single points, with a search for lower electronic states (180 atoms): 4,448 s on 16 vCPUs (AMD EPYC 9755).", "r²SCAN single points, with a search for lower electronic states (180 atoms): 4,298 s on 16 vCPUs (AMD EPYC 9755).", "PBEsol single points, with a search for lower electronic states (180 atoms): 1,341 s on 16 vCPUs (AMD EPYC 9755).", "LDA single points, with a search for lower electronic states (180 atoms): 1,003 s on 16 vCPUs (Intel Xeon 6975P-C).", "HSE06 single points, with a search for lower electronic states (180 atoms): 465 s on one H100."]}